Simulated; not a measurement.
{"material": "amorphous Si₉₄Ca₆ oxynitride with 52% N", "nominal_atomic_percent": {"Ca": 2.36, "N": 31.52, "O": 29.1, "Si": 37.01}, "how_its_cells_were_made": "The learned potential PET-MAD-S 1.6 cooled 6 melts of about 102 atoms (starting temperature 3700 to 4200 K) at 82 to 92 K/ps, with its pressure corrected to DFT's, to 45% of their starting temperature, and then to 300 K in a few ps. VASP, in r²SCAN+rVV10 without spin, then relaxed each glass's atoms and volume at 0 K. Springs kept the hot anions from pairing. So fast a quench leaves more disorder than a real glass has, and the composition may really crystallise or unmix.", "cells": 6, "density": {"method": "The volume that VASP's r²SCAN+rVV10 gave after the learned potential's quench.", "known_error": "It was 4% from the measured density (root mean square) in 45 oxide glasses and dense films.", "g_per_cm3": 2.83}, "thermal_conductivity": {"method": "Calculated by the harmonic theory of Allen and Feldman, in r²SCAN+rVV10 without spin, by our plane-wave PAW DFT code. That relaxed each cell's atoms again at its volume, to 0.003 eV/Å, and found its force constants by perturbation theory, at 500 eV and Γ. They were interpolated to 4×4×4 wavevectors, with the long-ranged forces of the Born charges. A mode's diffusivity sums its couplings to the others by the heat flux, and we gave that sum's delta function a Gaussian's standard deviation of 1.6 to 1.7 meV, which is four spacings of the lower half of the modes. The modes have Bose–Einstein statistics, and the structure is frozen at every temperature. Anharmonicity, the long free paths of sound waves, any electrons' heat and a film's interfaces are left out.", "known_error": "It usually reads low, and it failed its check on films. For about 55 bulk oxide glasses at room temperature, it gave a median 0.8 of the measured value, and 0.65 to 1.1 for eight in ten. About a quarter of those were measured as diffusivities, which we multiplied by our own heat capacities. For 19 oxide and nitride films the median was 0.8 too, but that range was 0.5 to 1.6, and it predicted the changes between one laboratory's films no better than assuming none. In–Zn and In–Ga–Zn oxides read 0.45 to 0.75, and no oxide of Hf or Zr could be checked. Other temperatures are nearly unchecked, and the cold values can be much lower still, as Si₃N₄'s was at 100 K.", "numerical_tests": "In tests on three to fourteen oxide cells each, other k-points, a higher cutoff or HSE06 moved the value at 300 K by under 2%. Twice the atoms moved Al₂O₃'s by 2%, and SiO₂'s by −1 ± 8%. VASP's force constants, with our own sum, agreed within 3% in two cells.", "cautions": ["Some of these results are doubtful; see the notes after them."], "at_300_k_w_per_m_k": 1.15, "its_standard_error_over_the_cells": 0.01, "by_cell_at_300_k_w_per_m_k": {"1": 1.18, "2": 1.14, "3": 1.17, "4": 1.12, "5": 1.13, "6": 1.19}, "thermal_diffusivity_at_300_k_mm2_per_s": 0.58, "by_temperature_w_per_m_k": {"100 K": 0.456, "150 K": 0.71, "200 K": 0.901, "250 K": 1.05, "300 K": 1.15, "400 K": 1.3, "500 K": 1.4, "600 K": 1.45}, "notes_on_the_results": {"cautions": ["In cells 1, 5 and 6, halving or doubling the Gaussian changes the value at 100 K by 10 to 15%."]}}, "minimum_thermal_conductivity": {"method": "Cahill and Pohl's formula, for comparison, with the speeds of sound from Voigt's averages of VASP's r²SCAN+rVV10 elastic constants. For those a learned potential proposed how the ions follow a strain.", "known_error": "For about 75 oxides and nitrides, the value at 300 K was a median 1.0 times the measured one, and 0.7 to 1.6 for eight in ten. Such cells' Young's moduli average about a fifth under the measured ones, so the speeds are probably a tenth low.", "longitudinal_and_transverse_speeds_km_per_s": [8.48, 4.88], "at_300_k_w_per_m_k": 1.4, "at_high_temperature_w_per_m_k": 1.9}, "thermodynamics": {"method": "Our harmonic sums over the same r²SCAN+rVV10 modes of our DFT code, at constant volume.", "known_error": "They weren't checked against measurements. They leave out anharmonicity, expansion, the glass transition and the configurational entropy.", "heat_capacity_j_per_g_k": {"100 K": 0.2, "150 K": 0.351, "200 K": 0.487, "250 K": 0.604, "300 K": 0.703, "400 K": 0.852, "500 K": 0.951, "600 K": 1.02}, "vibrational_entropy_at_300_k_j_per_k_and_mole_of_atoms": 11.7, "zero_point_energy_mev_per_atom": 107.0}, "vibrations": {"method": "Our sums over the same harmonic r²SCAN+rVV10 modes and Allen–Feldman diffusivities of our DFT code, with the cells pooled. A participation ratio is 1 where all atoms share a mode's energy equally.", "known_error": "They weren't checked against measurements. In four cells of various glasses, VASP's wavenumbers agreed within about 5 cm⁻¹ (root mean square). So small a cell describes the lowest band poorly, and overstates a localised mode's participation ratio.", "columns": ["per cent of the modes", "their mean diffusivity in mm²/s", "per cent of the conductivity at 300 K", "their mean participation ratio at Γ", "per cent of the infrared intensity at Γ, by the Born charges of every cell"], "by_wavenumber_per_cm": {"0 to 100": [2.1, 1.463, 9.0, 0.18, 0.2], "100 to 200": [9.7, 0.805, 22.3, 0.4, 0.7], "200 to 300": [12.2, 0.683, 22.2, 0.45, 1.2], "300 to 400": [13.4, 0.612, 19.5, 0.5, 3.5], "400 to 500": [11.9, 0.491, 12.2, 0.47, 7.4], "500 to 600": [7.3, 0.388, 4.9, 0.41, 4.7], "600 to 700": [7.4, 0.357, 3.7, 0.37, 5.5], "700 to 800": [8.2, 0.259, 2.4, 0.32, 9.8], "800 to 900": [7.9, 0.2, 1.4, 0.23, 22.7], "900 to 1000": [7.1, 0.213, 1.0, 0.18, 20.1], "1000 to 1100": [6.9, 0.257, 0.9, 0.2, 13.4], "1100 to 1200": [4.2, 0.259, 0.4, 0.12, 7.8], "1200 to 1300": [1.5, 0.151, 0.1, 0.04, 2.5], "1300 to 1400": [0.2, 0.087, 0.0, 0.02, 0.5]}}, "dielectric_response": {"method": "Perturbation theory in r²SCAN+rVV10 by our DFT code, on a shifted 2×2×2 mesh, with the ions' part from the harmonic modes at Γ. One soft mode can dominate that part in a cell, so these are medians over every cell.", "known_error": "These weren't themselves checked against measurements. In 356 oxide cells both constants were a median 2% above those of a method in VASP, whose static constant erred by about 25% against measured oxides. That one was 1.6 to 1.8 times too high for five of nine films with much La or Zr, and only 0.4 to 0.6 of the four highest measured constants, those of Nb₂O₅, SrTa₂O₆, LaLuO₃ and a bismuth borate.", "electronic_dielectric_constant": 3.24, "static_dielectric_constant": 6.99, "mean_born_charges_e": {"Ca": 2.41, "N": -2.23, "O": -1.89, "Si": 3.24}}, "run_times": ["r²SCAN+rVV10 relaxation, perturbation theory with a field and Allen–Feldman sums in our DFT code, 6 runs (101 to 102 atoms): 264 to 442 s each on 16 vCPUs (AMD EPYC)."]}